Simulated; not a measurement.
{"formula": "Ru2PdAl3", "space_group": "P4/mmm", "property": "electric field gradients and quadrupole couplings", "method": {"name": "r²SCAN", "program": "our DFT code", "known_error": "In our tests on 74 crystals, 83 quadrupole couplings of various elements lay typically 10% from the measured ones, and within 25% four times in five, though small ones can be far off."}, "notes": ["The gradients are for atoms at rest. Vzz is the tensor's principal value of largest size. A coupling is the size of eQVzz/h, for the isotope's tabulated quadrupole moment Q (Stone, IAEA, INDC(NDS)-0833, 2021). A site's number counts its element's sites in the structure's order.", "The gradient at Pd is what is left of large parts that cancel. In our repeats of gradients over 0.3 × 10²¹ V/m² that passed our other checks, our DFT code's and VASP's sizes differed by over a quarter at 3 of 36 sites of Pd and 12 of 55 of Pt."], "caution": "Some of these results are doubtful; see the notes after them.", "structure": {"cell": {"a": 3.017, "c": 8.922}, "sites": [["Ru", "2g", 0, 0, 0.3323], ["Pd", "1a", 0, 0, 0], ["Al", "1d", 0.5, 0.5, 0.5], ["Al", "2h", 0.5, 0.5, 0.1813]], "relaxed_in": "r²SCAN", "starting_structure": "a calculated one from the Open Quantum Materials Database"}, "values": {"sites": {"Ru": {"Vzz_1e21_V_per_m2": 2.33, "asymmetry": 0.0, "isotope": "101Ru", "quadrupole_coupling_size_MHz": 25.9, "highest_NQR_line_MHz": 7.77}, "Pd": {"Vzz_1e21_V_per_m2": -7.26, "asymmetry": 0.0, "isotope": "105Pd", "quadrupole_coupling_size_MHz": 116, "highest_NQR_line_MHz": 34.8}, "Al1": {"Vzz_1e21_V_per_m2": -0.1, "asymmetry": 0.0, "Vzz_axis": "along c (towards a neighbouring Al)", "isotope": "27Al", "quadrupole_coupling_size_MHz": 0.371, "highest_NQR_line_MHz": 0.111}, "Al2": {"Vzz_1e21_V_per_m2": 0.89, "asymmetry": 0.0, "Vzz_axis": "along c", "isotope": "27Al", "quadrupole_coupling_size_MHz": 3.17, "highest_NQR_line_MHz": 0.951}}}, "ground_state": {"method": "r²SCAN", "program": "our DFT code", "energy_above_hull_meV_per_atom": 37, "magnetic_order": "none"}, "notes_on_the_results": {"notes": ["At Al1, a coarser mesh of k-points changes the gradient by 6%.", "By Löwdin's projections, Al1's p orbital along the axis of Vzz holds 0.71 electrons, and the two across it 0.71 each on average; Al2's p orbital along the axis of Vzz holds 0.70 electrons, and the two across it 0.73 each on average. These counts move charge from anions to cations, so they compare only between sites with like neighbours, and to about 0.03 electron. In our tests an imbalance of under 0.2 electron followed the gradient poorly.", "At Ru and Pd, a coarser mesh of k-points may change the gradient by up to a quarter, or by 0.04 × 10²¹ V/m² where it is small.", "The remaining notes are on the crystal's structure and ground state.", "The crystal lies 37 meV per atom above another structure of this formula, one built by analogy with a form of LiRu₂Al₃, in space group Cmmm."]}, "run_times": {"this_property": ["Our DFT code, r²SCAN single point with electric field gradients (6 atoms, 4,704 k-points): 9 s on 16 vCPUs (AMD EPYC).", "Our DFT code, r²SCAN single point with electric field gradients (6 atoms, 2,250 k-points): 13 s on 4 vCPUs (AMD EPYC).", "Our DFT code, r²SCAN single point (6 atoms, 1,024 k-points): 10 s on 4 vCPUs (AMD EPYC).", "Together these used 3.9 vCPU-minutes."]}}